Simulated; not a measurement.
{"formula": "GaAl3P4", "space_group": "P-43m", "property": "a dopant's or impurity's charge states, levels and formation energy", "of": {"defect": "interstitial Ni"}, "series": ["Guests between the atoms in GaAl3P4 (P-43m)", "Ni between the atoms in different crystals"], "results": {"r²SCAN": {"method": {"name": "r²SCAN supercell at one k-point, searched from several starting structures in PBEsol, corrected for its size, and set against HSE06's band edges, with the energies of the states that are stable or nearly so from a larger supercell of 96 atoms", "program": "VASP 6.6.1 for the supercells and the alignment of the band edges, and our DFT code for the host's permittivities, gap in HSE06 and competing phases, with our own scripts for the search, the relaxations and the size correction", "known_error": "As it's run here, against 10 measured levels of interstitials (all in Si or Ge), this method was 0.08 eV off on average, or 7% of the gap (18% at worst), where guessing mid-gap is 27% off. Any that it didn't find in the gap (2) count as at its edge. That passed our mark. The tests of the method as it's run here weren't blind: the calculation, and our rules for which values count, were refined after results on those cases had been seen, though nothing was fitted to them. Formation energies were checked only for 8 interstitial 3d metals in Si, and were 0.43 eV (16%) from measured ones on average, and mostly too low.", "formation_energies": "They are VASP's, all raised by 0.03 eV, which is our DFT code's difference from it on single points at a charge of 0, each with its own elements. That is because VASP's PAW files here are lighter."}, "values": {"host_band_gap_in_HSE06_eV": 2.31, "stable_charges": [2, 1, 0], "transition_levels": [{"charges": "+2/+1", "above_valence_band_eV": 0.11, "below_conduction_band_eV": 2.19}, {"charges": "+1/0", "above_valence_band_eV": 0.7, "below_conduction_band_eV": 1.61}], "formation_energy_with_fermi_level_at_valence_band_top_eV": {"+3": 1.44, "+2": 0.72, "+1": 0.84, "0": 1.54, "-1": 4.23}, "formation_energy_with_fermi_level_in_mid_gap_eV": 1.54, "growth_for_these_energies": {"favours_the_defect": "most", "chemical_potentials_from_elements_at_0_K_eV": {"Ni": -0.47}, "in_equilibrium_with": ["solid Ni₂P from Alexandria", "solid NiAl from the Materials Project", "solid AlP from the Materials Project"]}, "unpaired_electrons": {"+2": 2, "+1": 1, "0": 0}, "capture_of_a_carrier": {"charge_before": 1, "captures": "electron", "zero_phonon_line_eV": 1.61, "relaxation_energy_eV": 0.16, "mean_phonon_energy_meV": 38, "huang_rhys_factor": 4.2, "classical_barrier_to_nonradiative_capture_eV": 3.29, "emission_peak_if_radiative_eV": 1.45, "emission_width_at_300_K_eV": 0.23}}, "bader_charges": {"method": "Bader's partition of r²SCAN's density in our DFT code, on VASP's structures and spins, in units of e. They are usually much smaller than formal charges.", "by_the_cell's_charge": {"+2": {"guest": 0.36, "nearest_neighbours": [{"element": "Al", "count": 3, "mean_charge": 2.22, "in_the_perfect_crystal": 2.21}, {"element": "P", "count": 4, "mean_charge": -1.78, "in_the_perfect_crystal": -1.89}]}, "+1": {"guest": 0.2, "nearest_neighbours": [{"element": "Al", "count": 4, "mean_charge": 2.22, "in_the_perfect_crystal": 2.21}, {"element": "P", "count": 4, "mean_charge": -1.86, "in_the_perfect_crystal": -1.89}]}, "0": {"guest": -0.05, "nearest_neighbours": [{"element": "Al", "count": 6, "mean_charge": 2.22, "in_the_perfect_crystal": 2.21}, {"element": "P", "count": 4, "mean_charge": -1.92, "in_the_perfect_crystal": -1.89}]}}}, "second_code": {"method": "Our DFT code repeated the stable states in r²SCAN as single points on VASP's structures and spins, with its own PAW files and its own energies of the elements. It then searched each for a lower electronic state, with the spin free and the atoms held. The structures, the band edges, any change in a larger supercell and any hydrogen-like estimate are taken from the first calculation, so those aren't checked.", "levels_above_valence_band": {"(+2/+1)": {"VASP_eV": 0.11, "dft_eV": 0.12, "difference_as_percent_of_the_gap": 0.2}, "(+1/0)": {"VASP_eV": 0.7, "dft_eV": 0.73, "difference_as_percent_of_the_gap": 1.4}}, "formation_energy_from_the_elements_in_mid_gap": {"VASP_eV": 1.03, "dft_eV": 1.06, "difference_as_percent": 3.1}, "search_by_charge": {"+2": "It found no state more than 0.05 eV lower.", "+1": "It found no state more than 0.05 eV lower.", "0": "It found no state more than 0.05 eV lower."}}, "g0w0": {"method": "Our DFT code ran G₀W₀ from r²SCAN, without spin–orbit coupling, on the host's own cell, with a k-mesh of 3×3×3, and on the defect's closed shells, with the supercell's 48 sites and one k-point. A closed shell's quasiparticle gives the level with the atoms held, and our own code corrects that for the cell's size, taking its charge as a point. VASP's energy of the relaxation that follows is added where an electron leaves, and subtracted where one arrives. A level that takes several electrons at once is the mean of its steps. These levels weren't converged in the cell's size or checked against measurements, and a d or f level can depend strongly on the functional from which G₀W₀ starts.", "host's_gap_eV": 2.62, "levels": {"(+1/0)": {"r²SCAN's_level_as_percent_of_HSE06's_gap": 30, "G₀W₀'s_level_above_its_valence_band_eV": 1.0, "as_percent_of_its_gap": 38, "steps": [{"from_charge": 0, "to_charge": 1, "G₀W₀'s_level_with_the_atoms_held_eV": 0.76, "r²SCAN's_relaxation_energy_eV": 0.17, "change_in_a_larger_supercell_eV": 0.07}]}}}}, "HSE06": {"method": {"name": "HSE06 supercell at one k-point, with the atoms relaxed from where r²SCAN left them after a search in PBEsol, and corrected for its size, with r²SCAN's changes of energy in a larger supercell of 96 atoms", "program": "Our DFT code, after the semilocal runs in VASP 6.6.1, with our own scripts for the search, the relaxations and the size correction", "known_error": "As it's run here, against 9 measured levels of interstitials (all in Si or Ge), this method was 0.13 eV off on average, or 12% of the gap (28% at worst), where guessing mid-gap is 26% off. Any that it didn't find in the gap (2) count as at its edge. That missed our pass mark, since it lacked over a fifth of the levels. It gave no value for 1 more. The tests of the method as it's run here weren't blind: the calculation, and our rules for which values count, were refined after results on those cases had been seen, though nothing was fitted to them."}, "values": {"host_band_gap_eV": 2.31, "stable_charges": [1, 0], "transition_levels": [{"charges": "+1/0", "above_valence_band_eV": 1.1, "below_conduction_band_eV": 1.2}], "capture_of_a_carrier": {"charge_before": 1, "captures": "electron", "zero_phonon_line_eV": 1.2, "relaxation_energy_eV": 0.18, "mean_phonon_energy_meV": 38, "huang_rhys_factor": 4.8, "classical_barrier_to_nonradiative_capture_eV": 1.41, "emission_peak_if_radiative_eV": 1.02, "emission_width_at_300_K_eV": 0.25}}}, "DD-RSH-CAM": {"method": {"name": "DD-RSH-CAM supercell at one k-point, with the atoms relaxed from where r²SCAN left them after a search in PBEsol, and corrected for its size, with r²SCAN's changes of energy in a larger supercell of 96 atoms", "program": "Our DFT code, after the semilocal runs in VASP 6.6.1, with our own scripts for the search, the relaxations and the size correction", "known_error": "As it's run here, against 9 measured levels of interstitials (all in Si or Ge), this method was 0.23 eV off on average, or 20% of the gap (54% at worst), and mostly too high, where guessing mid-gap is 26% off. Any that it didn't find in the gap (2) count as at its edge. That missed our pass mark, since it lacked over a fifth of the levels. It gave no value for 1 more. The tests of the method as it's run here weren't blind: the calculation, and our rules for which values count, were refined after results on those cases had been seen, though nothing was fitted to them."}, "values": {"host_band_gap_eV": 2.46, "stable_charges": [2, 1, 0], "further_charges_may_be_stable": true, "transition_levels": [{"charges": "+2/+1", "above_valence_band_eV": 0.74, "below_conduction_band_eV": 1.73}, {"charges": "+1/0", "above_valence_band_eV": null, "below_conduction_band_eV": null}], "capture_of_a_carrier": {"charge_before": 2, "captures": "electron", "zero_phonon_line_eV": 1.73, "relaxation_energy_eV": 0.19, "mean_phonon_energy_meV": 41, "huang_rhys_factor": 4.7, "classical_barrier_to_nonradiative_capture_eV": 3.04, "emission_peak_if_radiative_eV": 1.53, "emission_width_at_300_K_eV": 0.26}}}}, "agreement": "The functionals r²SCAN, HSE06 and DD-RSH-CAM agree that this defect can turn positive (a donor level), but not on its charges: in r²SCAN and DD-RSH-CAM it is stable at a charge of +2, +1 and 0; in HSE06 at +1 and 0. A level counts here however deep it is, and needn't dope the crystal. Further charges may be stable in DD-RSH-CAM. Of the levels that can be compared, (+2/+1) differs most: r²SCAN and DD-RSH-CAM put it 5% and 30% of the way up their gaps, and differ by 25% of the gap. Levels that aren't settled in DD-RSH-CAM are left out of this comparison, and may differ more. These results aren't independent: the hybrids start from r²SCAN's structures and spins, or from each other's, and try no other charge, and r²SCAN takes HSE06's band edges.", "formation_energy_from_the_elements_in_mid_gap": {"about": "The guest comes from its element at 0 K, and any atom that it replaces returns to its own, so no compound limits their chemical potentials. The Fermi level is in the middle of HSE06's gap, and each method has its own lowest charge there. The elements have r²SCAN's structures and magnetic orders in each method, but for weak moments and moves worth under 0.05 eV, and any change that r²SCAN found in a larger supercell is added in each. Unless it's noted otherwise, the r²SCAN and rev-vdW-DF2 values are VASP's, shifted by our DFT code's difference from it on single points in r²SCAN. The HSE06 value comes from the same code and supercells as its levels, with no dispersion forces. The rev-vdW-DF2 value comes from single points in VASP on r²SCAN's structures and spins, at each charge within 0.5 eV of the lowest in r²SCAN. HSE06's and rev-vdW-DF2's formation energies haven't been checked against measurements. HSE06's value rests on elemental Ni, and a hybrid is poorly suited to a magnetic metal.", "r²SCAN": {"program": "VASP, shifted towards our DFT code", "charge": 0, "energy_eV": 1.06}, "HSE06": {"program": "our DFT code", "charge": 0, "energy_eV": 0.86, "by_charge_with_fermi_level_at_valence_band_top_eV": {"+1": -0.24, "0": 0.86}}, "rev-vdW-DF2": {"program": "VASP, shifted towards our DFT code", "charge": 0, "energy_eV": 0.96}, "agreement": {"on_the_sign": "they agree", "spread_eV": 0.2, "spread_as_percent_of_the_mean_size": 21}}, "explaining_quantities": {"about": "These are for the first supercell, and the charges that came out stable, except those whose energy is only an estimate. Each functional relaxes from the last one's structure, and stops once it's predicted to gain under 8 meV more (16 in r²SCAN, after its first step), so distances may be a few hundredths of an Å off its own minimum, or still the last one's. One k-point can split bonds that should be equal, by as much as 6% for a soft centre in a narrow gap, and so a splitting of that size doesn't show a real distortion. A guest's move off its site may be false too. Orbitals are Kohn–Sham ones at the supercell's one k-point, which misses the band edges, and count from that functional's own valence-band top with no correction for the cell's charge, so they aren't transition levels. The nearest atoms needn't all be bonded.", "host_band_edges_on_r²SCAN's_structure_with_the_mean_potentials_aligned": {"r²SCAN": {"valence_band_top_eV": 0.0, "conduction_band_bottom_eV": 1.94}, "HSE06": {"valence_band_top_eV": -0.29, "conduction_band_bottom_eV": 2.02}}, "host_static_permittivity_in_r²SCAN_principal_values": [10.0, 10.0, 10.0], "r²SCAN": {"moments_and_shares": "within VASP's atomic spheres", "by_charge": {"+2": {"nearest_atoms_Å": {"P": [2.33, 2.33, 2.33, 2.45], "Al": [2.74, 2.76, 2.77, 2.86, 2.86, 2.88]}, "largest_move_of_a_host_atom_Å": 0.12, "the_cell's_moment_μB": 2, "moment_on_the_guest_μB": 1.05, "highest_filled_orbital": {"eV": -0.49, "percent_on_the_guest": 35}, "lowest_empty_orbital": {"eV": 0.1, "percent_on_the_guest": 64}}, "+1": {"nearest_atoms_Å": {"P": [2.34, 2.35, 2.35, 2.48], "Al": [2.69, 2.71, 2.71, 2.84, 2.86, 2.86]}, "largest_move_of_a_host_atom_Å": 0.1, "the_cell's_moment_μB": 1, "moment_on_the_guest_μB": 0.7, "highest_filled_orbital": {"eV": 0.04, "percent_on_the_guest": 71}, "lowest_empty_orbital": {"eV": 0.53, "percent_on_the_guest": 76}}, "0": {"no_atom_moved_in_this_functional": true, "nearest_atoms_Å": {"P": [2.36, 2.39, 2.39, 2.4], "Al": [2.7, 2.71, 2.73, 2.74, 2.75, 2.76]}, "largest_move_of_a_host_atom_Å": 0.04, "the_cell's_moment_μB": 0, "highest_filled_orbital": {"eV": 0.45, "percent_on_the_guest": 76}, "lowest_empty_orbital": {"eV": 2.24, "percent_on_the_guest": 20}}}}, "HSE06": {"moments_and_shares": "Hirshfeld's and Voronoi's, in our DFT code", "by_charge": {"+1": {"nearest_atoms_Å": {"P": [2.35, 2.37, 2.37, 2.49], "Al": [2.7, 2.72, 2.72, 2.85, 2.85, 2.86]}, "largest_move_of_a_host_atom_Å": 0.11, "the_cell's_moment_μB": 1, "moment_on_the_guest_μB": 0.87, "highest_filled_orbital": {"eV": -0.37, "percent_on_the_guest": 19}, "lowest_empty_orbital": {"eV": 2.06, "percent_on_the_guest": 54}}, "0": {"no_atom_moved_in_this_functional": true, "nearest_atoms_Å": {"P": [2.36, 2.39, 2.39, 2.4], "Al": [2.7, 2.71, 2.73, 2.74, 2.75, 2.76]}, "largest_move_of_a_host_atom_Å": 0.04, "the_cell's_moment_μB": 0, "highest_filled_orbital": {"eV": 0.2, "percent_on_the_guest": 48}, "lowest_empty_orbital": {"eV": 2.7, "percent_on_the_guest": 7}}}}, "DD-RSH-CAM": {"moments_and_shares": "Hirshfeld's and Voronoi's, in our DFT code", "by_charge": {"+2": {"nearest_atoms_Å": {"P": [2.38, 2.39, 2.4, 2.43], "Al": [2.81, 2.82, 2.82, 2.86, 2.87, 2.88]}, "largest_move_of_a_host_atom_Å": 0.13, "the_cell's_moment_μB": 2, "moment_on_the_guest_μB": 1.77, "highest_filled_orbital": {"eV": -0.63, "percent_on_the_guest": 1}, "lowest_empty_orbital": {"eV": 2.28, "percent_on_the_guest": 36}}, "+1": {"nearest_atoms_Å": {"P": [2.37, 2.38, 2.4, 2.49], "Al": [2.71, 2.72, 2.73, 2.84, 2.85, 2.86]}, "largest_move_of_a_host_atom_Å": 0.11, "the_cell's_moment_μB": 1, "moment_on_the_guest_μB": 0.98, "highest_filled_orbital": {"eV": -0.46, "percent_on_the_guest": 10}, "lowest_empty_orbital": {"eV": 2.75, "percent_on_the_guest": 6}}}}}, "structure": {"host": {"relaxed_in": "r²SCAN", "relaxed_by": "our DFT code", "cell": {"a": 5.473}, "sites": [["Ga", "1a", 0, 0, 0], ["Al", "3c", 0, 0.5, 0.5], ["P", "4e", 0.2502, 0.2502, 0.2502]], "starting_structure": "an ordered model of a disordered alloy, made by putting other elements into a structure from the Materials Project or the Crystallography Open Database and relaxing it with the learned potential PET-OMat"}, "defect_in_r²SCAN": {"supercell_vectors_Å": [[-5.473, -5.473, 5.473], [-5.473, 5.473, 5.473], [-5.473, 0.0, -10.945]], "the_16_nearest_atoms_from_the_guest_by_charge_Å": {"+2": [["P", 1.3, -1.29, 1.43], ["P", -1.43, -1.29, -1.3], ["P", 1.3, 1.43, -1.3], ["P", -1.43, 1.4, 1.41], ["Al", -0.06, -2.74, 0.05], ["Al", -0.07, 0.07, -2.76], ["Al", 2.77, 0.07, 0.07], ["Al", -0.06, 2.86, 0.05], ["Al", -0.05, 0.06, 2.86], ["Al", -2.88, 0.05, 0.04], ["P", 1.31, -1.31, -4.06], ["P", 4.06, -1.32, -1.32], ["P", 1.32, -4.06, -1.32], ["P", -1.42, -4.08, 1.42], ["P", 4.07, 1.45, 1.44], ["P", -1.44, 1.44, -4.07]], "+1": [["P", -1.46, -1.28, -1.3], ["P", 1.29, 1.46, -1.3], ["P", 1.3, -1.3, 1.46], ["P", -1.43, 1.44, 1.43], ["Al", -0.05, -2.69, 0.07], ["Al", -0.06, 0.08, -2.71], ["Al", 2.71, 0.07, 0.08], ["Al", -0.06, 0.09, 2.84], ["Al", -0.06, 2.86, 0.08], ["Al", -2.86, 0.08, 0.08], ["P", 1.3, -4.04, -1.3], ["P", 1.31, -1.3, -4.04], ["P", 4.05, -1.29, -1.3], ["P", -1.43, -4.04, 1.44], ["P", -1.44, 1.45, -4.03], ["P", 4.04, 1.45, 1.44]], "0": [["P", 1.35, -1.36, 1.38], ["P", 1.35, 1.4, -1.39], ["P", -1.41, -1.36, -1.38], ["P", -1.41, 1.39, 1.37], ["Al", 2.7, 0.02, 0.0], ["Al", -0.03, -2.71, -0.01], ["Al", -0.02, 0.02, 2.73], ["Al", -0.03, 0.02, -2.74], ["Al", -0.03, 2.75, -0.01], ["Al", -2.76, 0.02, -0.01], ["P", 4.08, -1.34, -1.37], ["P", 4.07, 1.39, 1.36], ["P", 1.34, -4.09, -1.37], ["P", -1.39, -4.09, 1.36], ["P", 1.34, 1.39, 4.09], ["P", 1.34, -1.34, -4.11]]}}}, "notes": {"on all the methods": ["Charges from +4 to −2 were calculated, in a supercell of 48 atoms whose images lie 9.5 Å apart. There, at one mean-value k-point, away from Γ, VASP relaxed 147 defect structures with PBEsol, and then, with r²SCAN, the best at each charge that the defect held. A relaxation stops, often at its first step in the second functional, once it is predicted to gain under 4 meV more in the first or 8 meV in the second (16 after its first step), and that gain is counted. One that runs out of steps may have up to 50 meV left. The size correction (after Kumagai and Oba) uses a static permittivity of 10.0. Of the structures in PBEsol, 96 began from random places, at charges of +2, +1, 0 and −1, and seven of these came to no usable end. An earlier best structure at each such charge was also relaxed further in PBEsol, towards a tolerance of 0.2 meV. Where PBEsol left other forms near the best there, the lowest few were relaxed in r²SCAN too. That stage found no clearly lower state that is counted. Since the first supercell's size can decide between close structures, one more of them, at a charge of 0, was relaxed in r²SCAN in a larger one too. No clearly lower state came of that.", "Only its likeliest places and some random ones were calculated, so a lower one may have been missed.", "A guest that takes a host atom's site, and leaves that atom between the others, can count as this defect too, but the search often misses such forms. The values aren't compared with those of the two as separate defects, which may cost less.", "Only the nearest neighbours are listed, so longer bonds may be left out.", "Every value leaves out spin–orbit coupling, which in r²SCAN narrows the host's gap by 0.02 eV (1%).", "The host was relaxed with its symmetry kept. On a coarser k-mesh that both codes took, VASP's gap with the supercell's PAW files differs from our DFT code's in HSE06 by +0.003 eV (+0.1%), and in DD-RSH-CAM by +0.009 eV (+0.4%).", "DD-RSH-CAM's share of exact exchange comes from the electronic permittivity in r²SCAN, and wasn't made self-consistent. Fitted to the screening in the random-phase approximation on r²SCAN's bands, its inverse range is 1.24 Å⁻¹.", "The search can still miss a lower structure. In 91 settled defects of a random sample, twelve further random starting structures at each charge that they held lowered the least energy at some Fermi level by over 0.1 eV in 11, in r²SCAN's first supercell. The median of those falls was 0.4 eV (17% of the gap), and the largest 1.9 eV. Counting unstable charges too, 27 of 424 states fell by over 0.1 eV. This record's search had one more round than was tested there, and how often that still misses a structure wasn't measured.", "To scale any error here, 0.1 eV is 4.3% of this crystal's gap in HSE06. The tests and other runs of ours that the methods' notes cite mostly used earlier builds of the programs."], "on r²SCAN": ["Aligned by the mean electrostatic potential, HSE06's valence-band top lies 0.29 eV below r²SCAN's, and its conduction-band bottom 0.08 eV above r²SCAN's, whose gap is 1.94 eV with the supercell's settings. Unless it is said below, a deep level stays put while those edges move, so its depth changes by that edge's shift.", "With r²SCAN, VASP also relaxed the states that are stable or nearly so in a larger supercell, of 96 atoms whose images lie 13.4 Å apart, and corrected them likewise. That changed their energies by −0.22 eV at +2, −0.05 eV at +1 and +0.02 eV at 0. The results include those changes, while the structures and the relaxation that follows a capture are the first cell's. Any other charge takes the change of the nearest one that was repeated. Counting from the valence-band top, the first cell alone gave (+1/0) at 0.63 eV. A still larger cell might move (+2/+1) by up to as much again, either way.", "No negative state was found to be stable in the gap (though the crossing (0/−1) lies only 0.39 eV inside the conduction band).", "At a charge of +2, with two unpaired electrons and 68% of the atoms' spin on one Ni, it has 4 P at 2.33 to 2.45 Å and 3 Al at 2.74 to 2.77 Å. At a charge of +1, with one unpaired electron and 80% of the atoms' spin on one Ni, it has 4 P at 2.34 to 2.48 Å and 4 Al at 2.69 to 2.84 Å. At a charge of 0, it has 4 P at 2.36 to 2.40 Å and 6 Al at 2.70 to 2.76 Å.", "These energies put the crystal 3 meV per atom above its competing phases of other formulas, which is within the functional's error, so it is taken as level with them, which narrows the chemical potentials' range or fixes them. From its element at 0 K, whatever else that would form, it costs 0.47 eV less.", "At a charge of +1 the defect can capture an electron from the conduction-band bottom, which frees 1.61 eV. The atoms then move, by 1.3 amu^½ Å in mass-weighted distance, and give 0.16 eV to phonons, so the emission peaks at 1.45 eV. Of that relaxation, 0.05 eV is the correction for the cell's size, mostly for the ions' polarisation beyond it. The motion and its forces are only those within the cell. By the forces that set off that motion, the phonons' mean energy is 38 meV, and so the Huang–Rhys factor is 4.2. That makes the band 0.18 eV wide at half its height in the cold, and 0.23 eV at 300 K. The two states' parabolas cross 3.3 eV up, which is the classical barrier to capture without light. Any error in HSE06's gap passes into these energies. Stiff modes rule the phonons' mean energy, so the Huang–Rhys factor is a lower bound. This isn't the light of a transition within Ni's own d or f shells, which wasn't calculated. In our tests of an earlier version of this method in GaN, emission peaks were 0.15 to 0.9 eV too low, or 4 to 26% of its gap.", "Where Ni has a partly filled d or f shell, its levels are less sure, since r²SCAN misplaces such a shell. That near the valence-band top, and at so high a charge, (+2/+1) may not lie in the gap at all, given the error of the correction for the cell's size.", "With the Fermi level at the valence-band top, the formation energy is 7.20 eV at a charge of −2. By these runs that charge is never stable, and in a larger cell the defect may not keep it.", "At a charge of +3 and −1, where it isn't stable, the last carriers may be the band's own, which only so small a cell holds near the defect. The size correction reaches 1.8 eV in the first supercell, so the energy at a charge of +3 is less sure. The level (+2/+1) lies inside r²SCAN's own valence band, and would leave the gap if it moved with that edge to HSE06's.", "The chemical potentials rest on energies at 0 K in r²SCAN, by our DFT code, of the elements, the host and any competing phases, each relaxed within its symmetry and searched for lower magnetic states in small cells. Those phases were picked from lists of known and predicted crystals by earlier calculations and learned potentials' estimates, so one may have been missed. Unmeasured cells that seem to be only the host with a little of the guest weren't counted."], "on HSE06": ["Our DFT code then relaxed the perfect cell and six of the defect's structures in HSE06, on the same lattice. The perfect cell's atoms hardly moved. The valence-band top and the gap of 2.31 eV are HSE06's by our DFT code for the crystal's own cell, whose atoms were relaxed likewise, but on a k-mesh and with its symmetry kept. That hardly changed the gap.", "At each structure's end our DFT code searched for a lower electronic state, with the net spin free. The atoms were held in that search, so it can miss a state that is lower only once they have moved. For the states that count it found none more than 0.03 eV lower.", "With r²SCAN, VASP also relaxed the states that are stable or nearly so in a larger supercell, of 96 atoms whose images lie 13.4 Å apart, and corrected them likewise. That changed their energies by −0.22 eV at +2, −0.05 eV at +1 and +0.02 eV at 0. HSE06 wasn't run in that cell, and its energies at those charges are given the same changes. A still larger cell might move a level by up to as much again, either way. Any other charge takes the change of the nearest one that was repeated.", "As the Fermi level rises through the gap, the defect's charge goes from +1 to 0. (+1/0) lies 1.10 eV above the valence-band top and 1.20 eV below the conduction-band bottom. No negative state was found to be stable in the gap.", "Counting from the valence-band top, the study from r²SCAN's energies, in the same gap, has (+2/+1) at 0.11 eV; (+1/0) at 0.70 eV.", "At a charge of +1, with one unpaired electron and 86% of the atoms' spin on one Ni, it has 4 P at 2.35 to 2.49 Å and 6 Al at 2.70 to 2.86 Å. At a charge of 0, it has 4 P at 2.36 to 2.40 Å and 6 Al at 2.70 to 2.76 Å.", "In HSE06 some of the charge is in a band at a charge of −1 and −2, so those are left out.", "The defect's own relaxation in HSE06 gained 0.02 eV at +3, 0.04 eV at +2, 0.02 eV at +1 and 0.00 eV at 0.", "At a charge of +1 the defect can capture an electron from the conduction-band bottom, which frees 1.20 eV. The atoms then move, by 1.3 amu^½ Å in mass-weighted distance, and give 0.18 eV to phonons, so the emission peaks at 1.02 eV. Of that relaxation, 0.05 eV is the correction for the cell's size, mostly for the ions' polarisation beyond it. The motion and its forces are only those within the cell. By the forces that set off that motion, the phonons' mean energy is 38 meV, and so the Huang–Rhys factor is 4.8. That makes the band 0.20 eV wide at half its height in the cold, and 0.25 eV at 300 K. The two states' parabolas cross 1.4 eV up, which is the classical barrier to capture without light. Any error in HSE06's gap passes into these energies. Stiff modes rule the phonons' mean energy, so the Huang–Rhys factor is a lower bound. This isn't the light of a transition within Ni's own d or f shells, which wasn't calculated. This hybrid's light, as it's calculated here, wasn't checked against measurement.", "Where Ni has a partly filled d or f shell, its levels are less sure, since its starting structures and spins come from semilocal functionals, and a hybrid too can misplace such a shell."], "on DD-RSH-CAM": ["Our DFT code then relaxed the perfect cell and six of the defect's structures in DD-RSH-CAM, on the same lattice. The perfect cell's atoms moved by up to 0.01 Å, which gained 0.01 eV, and the defect's structures were given the same moves beforehand. The valence-band top and the gap of 2.46 eV are DD-RSH-CAM's by our DFT code for the crystal's own cell, whose atoms were relaxed likewise, but on a k-mesh and with its symmetry kept. That widened the gap by 0.01 eV. DD-RSH-CAM's share of exact exchange falls from 100% at short range to 13% at long range, which is the inverse of the crystal's electronic permittivity, and is half way between at 0.4 Å.", "At each structure's end our DFT code searched for a lower electronic state, with the net spin free. The atoms were held in that search, so it can miss a state that is lower only once they have moved. At a charge of 0 it found a state 0.22 eV lower, with a net moment of 0.0 μB, which isn't counted, since a carrier is in a band or a wide orbital there, which gains too much by exchange with itself in so small a cell. At a charge of −1 the state that counts is that search's, with one unpaired electron, and lies 0.41 eV below the state with one unpaired electron from which the search began, which is part of its gain on relaxing.", "With r²SCAN, VASP also relaxed the states that are stable or nearly so in a larger supercell, of 96 atoms whose images lie 13.4 Å apart, and corrected them likewise. That changed their energies by −0.22 eV at +2, −0.05 eV at +1 and +0.02 eV at 0. DD-RSH-CAM wasn't run in that cell, and its energies at those charges are given the same changes. A still larger cell might move a level by up to as much again, either way. Any other charge takes the change of the nearest one that was repeated.", "As the Fermi level rises through the gap, the defect's charge goes from +2 to +1, then 0. (+2/+1) lies 0.74 eV above the valence-band top and 1.73 eV below the conduction-band bottom. (+1/0) isn't settled: at a charge of 0, a further electron may well be held like the one before it, but this method can't show by how much. It isn't known whether the defect can turn negative.", "Counting from the valence-band top, the study from r²SCAN's energies, in HSE06's gap of 2.3 eV, has (+2/+1) at 0.11 eV; (+1/0) at 0.70 eV. That puts (+2/+1) 2.19 eV and (+1/0) 1.61 eV below HSE06's conduction-band bottom.", "At a charge of +2, with two unpaired electrons and 88% of the atoms' spin on one Ni, it has 4 P at 2.38 to 2.43 Å and 6 Al at 2.81 to 2.88 Å. At a charge of +1, with one unpaired electron and 95% of the atoms' spin on one Ni, it has 4 P at 2.37 to 2.49 Å and 6 Al at 2.71 to 2.86 Å.", "In DD-RSH-CAM some of the charge is in a band at a charge of +3 and −2, so those are left out.", "The defect's own relaxation in DD-RSH-CAM gained 0.15 eV at +2, 0.07 eV at +1, 0.00 eV at 0 and 0.41 eV at −1.", "At a charge of +2 the defect can capture an electron from the conduction-band bottom, which frees 1.73 eV. The atoms then move, by 1.3 amu^½ Å in mass-weighted distance, and give 0.19 eV to phonons, so the emission peaks at 1.53 eV. Of that relaxation, 0.05 eV is the correction for the cell's size, mostly for the ions' polarisation beyond it. The motion and its forces are only those within the cell. By the forces that set off that motion, the phonons' mean energy is 41 meV, and so the Huang–Rhys factor is 4.7. That makes the band 0.21 eV wide at half its height in the cold, and 0.26 eV at 300 K. The two states' parabolas cross 3.0 eV up, which is the classical barrier to capture without light. Any error in DD-RSH-CAM's gap passes into these energies. Stiff modes rule the phonons' mean energy, so the Huang–Rhys factor is a lower bound. This isn't the light of a transition within Ni's own d or f shells, which wasn't calculated. This hybrid's light, as it's calculated here, wasn't checked against measurement.", "Where Ni has a partly filled d or f shell, its levels are less sure, since its starting structures and spins come from semilocal functionals, and a hybrid too can misplace such a shell.", "These further numbers aren't settled. By DD-RSH-CAM's own states, at +3, +2, +1, 0, −1 and −2, (+1/0) lies 0.21 eV inside the conduction band."]}, "run_times": ["HSE06 single point, with a search for lower states, in our DFT code, 2 runs (48 to 49 atoms): 78 to 126 s each on 8 vCPUs (AMD EPYC, Intel Xeon).", "HSE06 relaxation, with a search for lower states, in our DFT code, 7 runs (48 to 49 atoms): 37 to 655 s each on 8 vCPUs (AMD EPYC, Intel Xeon).", "HSE06 band edges of the host in our DFT code, 2 runs (8 atoms): 6 to 11 s each on 16 vCPUs (AMD EPYC, Intel Xeon).", "HSE06 relaxation of the host's own cell in our DFT code (8 atoms): 13 s on 8 vCPUs (AMD EPYC).", "DD-RSH-CAM single point, with a search for lower states, in our DFT code, 2 runs (48 to 49 atoms): 105 to 5,696 s each on 8 vCPUs (AMD EPYC, Intel Xeon).", "DD-RSH-CAM relaxation, with a search for lower states, in our DFT code, 7 runs (48 to 49 atoms): 64 to 2,562 s each on 8 vCPUs (AMD EPYC, Intel Xeon).", "DD-RSH-CAM band edges of the host in our DFT code, 2 runs (8 atoms): 10 to 30 s each on 16 vCPUs (AMD EPYC, Intel Xeon).", "DD-RSH-CAM relaxation of the host's own cell in our DFT code (8 atoms): 17 s on 8 vCPUs (AMD EPYC).", "HSE06 single point of a reference in our DFT code (1 atoms): 94 s on 8 vCPUs (AMD EPYC).", "r²SCAN single point, with a search for lower states, in our DFT code, 4 runs (48 to 49 atoms): 27 to 299 s each on 8 vCPUs (AMD EPYC, Intel Xeon).", "r²SCAN single point of a reference in our DFT code (1 atoms): 4 s on 8 vCPUs (AMD EPYC).", "G₀W₀ of the host in our DFT code (8 atoms): 10 s on 16 vCPUs (Intel Xeon).", "G₀W₀ of a doped supercell in our DFT code (49 atoms): 41 s on 16 vCPUs (Intel Xeon)."]}